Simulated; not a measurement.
{"material": "amorphous Be₀.₆Mg₀.₄O₀.₇₃N₀.₁₈ on monolayer MoS₂", "family": "amorphous insulators on monolayer channels", "design": {"channel": "MoS2", "host": "Be", "guest": "Mg", "share": 0.4, "nitrogen": 0.2}, "what": "one periodic stack of amorphous Be₀.₆Mg₀.₄O₀.₇₃N₀.₁₈ and monolayer MoS₂, with two interfaces", "formula": "Be51Mg34Mo12H8N16O65S24", "method": "A stack is periodic, with one perfect trigonal prismatic sheet of 12 formula units between the two faces of a film of the insulator. The film was melted and quenched alone by the learned potential PET-MAD, with every mass set to 25 u, and four hydrogens on each face, which extra anions balance (two H₂O in an oxide). Restraints kept it within 21 Å, the anions apart, and each hydrogen on an anion near its face. That potential, with D3's dispersion, laid the sheet on the film and set the stack's height. Then r²SCAN+rVV10 relaxed its atoms for up to about eight steps at Γ, and r²SCAN at one other k-point lined up the sheet and the film's middle by the potentials at their atoms. The insulator's edges are medians over 6 cells of the glass alone, which PET-MAD quenched and r²SCAN relaxed. They are from PBE0 with 1/ε∞ of exact exchange, in one snapshot of PET-MAD's zero-point and 300 K vibrations. The sheet is cut from the 2H crystal, as r²SCAN+rVV10 relaxes that. Its edges are the free sheet's in HSE06, each moved as spin–orbit coupling moves r²SCAN's. The code is our DFT code, but for the crystal, the spin–orbit shifts and the glass's ε∞, which are VASP's.", "check_against_measurements": {"summary": "This method failed its check, against 20 barriers for holes by photoemission on MoS₂ and WS₂ of one or more layers. A change of insulator was 1.31 eV off (root mean square), where 0.5 was allowed and predicting no change gives 1.28. The values were 1.0 eV off, and the worst, one each of TiO₂ and ZnO, 2.5 eV. Three changes of channel on silica were 0.95 eV off, against 0.57. Six conduction edges by internal photoemission were from 0.4 eV too low to 1.4 eV too high. These figures are from before hydrogen was tethered to the anions in the melt. The channel's gap, which the barrier for electrons subtracts, is unchecked, as are the density, the permittivity and the bonds.", "properties": {}}, "caveats": ["The barriers rest on the dipoles of the film's faces, which the potential and the assumed amount of hydrogen set, and the standard errors leave that out. The potential feels no long-range field, and nothing keeps a film unpolarised. So a stack's barriers are for the film's middle, between faces whose own can differ by 2 eV. An insulator that is grown on a sheet may meet it quite differently, and its screening of the sheet's gap isn't included.", "A stack has a gap if r²SCAN gives it over 0.3 eV at its one k-point. The others are averaged in, and the mean is unsound if they are the majority.", "By our own rule, a cell is partly crystallised if its cations' strongest Bragg peak is over half a perfect crystal's. Glassy ones have 0.15 to 0.4 of it, and some lie between.", "The hybrid's gaps of these glasses can miss those of real films by about 2 eV either way. Silica's is 9.9 eV against a measured 8.9 (Afanas'ev and Stesmans, 2000).", "The quick quench leaves defects in some films, such as molecules of water, or silicon with under four anions."], "this_stack": {"electron_barrier_ev": 2.903, "hole_barrier_ev": 0.387, "r2scan_gap_at_one_k_point_ev": 1.038}, "mean_of_all_stacks": {"electron_barrier_ev": 3.146, "hole_barrier_ev": 0.142, "percent_with_a_gap": 62.5}, "partly_crystallised": false, "strongest_bragg_peak_of_the_cations": 0.204, "closest_pair_across_without_hydrogen": {"atoms": "S–O", "angstrom": 3.02}, "hydrogens_on_no_anion": 0, "quench_ps": 15.3, "structure_from_learned_potential": {"lattice_angstrom": [[11.0, 0.0, 0.0], [-5.5, 9.526, 0.0], [0.0, 0.0, 24.498]], "sites_fractional": [["Mo", 0.1766, 0.676, 0.0631], ["S", 0.843, 0.3439, 0.0015], ["S", 0.843, 0.3429, 0.1268], ["Mo", 0.3424, 0.0087, 0.0638], ["S", 0.0103, 0.6743, 0.9991], ["S", 0.0109, 0.6776, 0.1263], ["Mo", 0.1763, 0.1755, 0.0625], ["S", 0.844, 0.8424, 0.9983], ["S", 0.8439, 0.8419, 0.1223], ["Mo", 0.3433, 0.5094, 0.0624], ["S", 0.011, 0.1781, 0.9987], ["S", 0.0094, 0.1751, 0.1259], ["Mo", 0.5102, 0.8424, 0.0625], ["S", 0.1758, 0.5095, 0.9994], ["S", 0.1773, 0.5103, 0.1261], ["Mo", 0.51, 0.3437, 0.0634], ["S", 0.1786, 0.0101, 0.9989], ["S", 0.1749, 0.0089, 0.1262], ["Mo", 0.6751, 0.6743, 0.0615], ["S", 0.3436, 0.3424, 0.9992], ["S", 0.3421, 0.342, 0.1261], ["Mo", 0.8436, 0.0106, 0.0615], ["S", 0.5092, 0.6761, 0.9984], ["S", 0.5113, 0.6767, 0.1258], ["Mo", 0.6762, 0.1756, 0.0638], ["S", 0.3428, 0.8429, 0.9997], ["S", 0.3447, 0.8425, 0.1268], ["Mo", 0.8433, 0.5105, 0.0636], ["S", 0.5093, 0.1768, 0.0012], ["S", 0.5094, 0.1768, 0.1272], ["Mo", 0.0123, 0.8424, 0.0616], ["S", 0.6765, 0.5078, 0.9992], ["S", 0.6762, 0.5111, 0.1264], ["Mo", 0.0104, 0.343, 0.0633], ["S", 0.6759, 0.0101, 0.9991], ["S", 0.6772, 0.0082, 0.1261], ["O", 0.2467, 0.9913, 0.5617], ["O", 0.6317, 0.1242, 0.5794], ["O", 0.8896, 0.0716, 0.7853], ["Mg", 0.8962, 0.4672, 0.8359], ["Mg", 0.8642, 0.4411, 0.4409], ["Be", 0.201, 0.9148, 0.269], ["N", 0.5697, 0.764, 0.3837], ["Be", 0.769, 0.9128, 0.805], ["Be", 0.1771, 0.381, 0.4025], ["O", 0.0215, 0.6765, 0.8219], ["Be", 0.8416, 0.841, 0.4551], ["Be", 0.4151, 0.1652, 0.2901], ["O", 0.123, 0.8448, 0.6495], ["O", 0.1015, 0.0678, 0.7182], ["Be", 0.3745, 0.5572, 0.4727], ["O", 0.131, 0.4742, 0.3549], ["O", 0.5821, 0.3091, 0.7104], ["N", 0.3989, 0.8642, 0.5642], ["Mg", 0.4285, 0.8446, 0.7346], ["Mg", 0.0471, 0.0659, 0.4385], ["Mg", 0.1981, 0.618, 0.8008], ["O", 0.7758, 0.3939, 0.5884], ["Be", 0.7868, 0.2654, 0.5592], ["O", 0.5016, 0.9665, 0.3431], ["Mg", 0.3349, 0.927, 0.6335], ["N", 0.5642, 0.451, 0.6144], ["O", 0.2912, 0.8347, 0.7986], ["Be", 0.425, 0.7458, 0.5406], ["Be", 0.0389, 0.6499, 0.255], ["Be", 0.5927, 0.7647, 0.6189], ["O", 0.3165, 0.395, 0.3755], ["O", 0.8337, 0.2142, 0.3576], ["Be", 0.4727, 0.3302, 0.6622], ["Be", 0.7357, 0.841, 0.3763], ["O", 0.2506, 0.1401, 0.446], ["Mg", 0.8039, 0.1217, 0.4339], ["Be", 0.8659, 0.6996, 0.4991], ["Mg", 0.9435, 0.5497, 0.547], ["Be", 0.3396, 0.1615, 0.579], ["Mg", 0.2301, 0.5868, 0.2738], ["N", 0.2826, 0.5294, 0.738], ["O", 0.4935, 0.2521, 0.5349], ["O", 0.8729, 0.8137, 0.7421], ["Be", 0.6991, 0.5853, 0.6357], ["N", 0.0443, 0.2754, 0.6972], ["O", 0.619, 0.1429, 0.7898], ["O", 0.244, 0.508, 0.632], ["O", 0.2922, 0.4582, 0.2477], ["O", 0.8266, 0.4758, 0.3634], ["Mg", 0.7238, 0.0707, 0.7495], ["O", 0.5015, 0.6698, 0.5657], ["O", 0.8435, 0.8914, 0.2413], ["Be", 0.1245, 0.0799, 0.3023], ["Be", 0.0493, 0.1715, 0.7459], ["Be", 0.6237, 0.4869, 0.4579], ["O", 0.5476, 0.5619, 0.7569], ["Mg", 0.5892, 0.1602, 0.4928], ["O", 0.4979, 0.7287, 0.6723], ["O", 0.3846, 0.1616, 0.6409], ["Be", 0.5605, 0.9639, 0.5728], ["Mg", 0.5395, 0.3873, 0.7837], ["O", 0.4358, 0.7397, 0.2861], ["Mg", 0.642, 0.82, 0.28], ["Mg", 0.8372, 0.911, 0.5643], ["O", 0.9795, 0.0759, 0.5137], ["N", 0.0149, 0.4967, 0.2524], ["O", 0.6231, 0.867, 0.7696], ["Be", 0.3022, 0.9079, 0.531], ["O", 0.0769, 0.927, 0.2911], ["Be", 0.5369, 0.8275, 0.4372], ["Be", 0.3111, 0.042, 0.4476], ["Be", 0.166, 0.6023, 0.389], ["N", 0.4977, 0.5181, 0.4782], ["Mg", 0.4998, 0.555, 0.3877], ["O", 0.7514, 0.761, 0.508], ["O", 0.2909, 0.1839, 0.3128], ["N", 0.8315, 0.2723, 0.871], ["O", 0.6768, 0.929, 0.5914], ["O", 0.5423, 0.0794, 0.8858], ["Be", 0.4511, 0.7909, 0.3499], ["O", 0.5857, 0.4293, 0.3962], ["Be", 0.4105, 0.5014, 0.7237], ["Mg", 0.2853, 0.0678, 0.7123], ["Be", 0.1281, 0.5137, 0.6004], ["O", 0.2707, 0.7422, 0.6808], ["N", 0.0919, 0.6176, 0.4477], ["Be", 0.0903, 0.8844, 0.5852], ["Be", 0.9649, 0.1893, 0.3528], ["Be", 0.5166, 0.1675, 0.7499], ["Mg", 0.8827, 0.6825, 0.3673], ["O", 0.0403, 0.2277, 0.4095], ["O", 0.888, 0.389, 0.6911], ["Mg", 0.9264, 0.8046, 0.6647], ["O", 0.0187, 0.4242, 0.7891], ["Be", 0.3286, 0.6361, 0.6769], ["N", 0.3849, 0.1753, 0.7862], ["Mg", 0.6624, 0.7465, 0.7161], ["Mg", 0.9399, 0.404, 0.3242], ["Be", 0.2054, 0.4117, 0.6891], ["O", 0.3056, 0.7397, 0.3836], ["Be", 0.5063, 0.0176, 0.401], ["Be", 0.8797, 0.4841, 0.6416], ["Mg", 0.4099, 0.0257, 0.8277], ["Be", 0.1348, 0.5223, 0.4838], ["O", 0.4513, 0.025, 0.7054], ["N", 0.2377, 0.2436, 0.5703], ["N", 0.022, 0.1465, 0.3002], ["Be", 0.8765, 0.0516, 0.2672], ["Mg", 0.3525, 0.3026, 0.4995], ["O", 0.3558, 0.0319, 0.2564], ["Be", 0.1307, 0.7094, 0.657], ["O", 0.2528, 0.8819, 0.4681], ["N", 0.7385, 0.7859, 0.8463], ["Mg", 0.981, 0.249, 0.8319], ["Be", 0.9122, 0.8288, 0.2825], ["Mg", 0.9976, 0.2672, 0.5234], ["O", 0.0404, 0.5775, 0.6227], ["Mg", 0.5959, 0.181, 0.6545], ["O", 0.8327, 0.9514, 0.4196], ["Be", 0.7494, 0.0866, 0.6137], ["N", 0.9538, 0.7927, 0.4404], ["Mg", 0.4011, 0.8901, 0.2709], ["Mg", 0.6657, 0.1301, 0.3118], ["Be", 0.1421, 0.8237, 0.8098], ["Be", 0.2518, 0.4297, 0.7957], ["O", 0.7288, 0.7444, 0.6362], ["O", 0.828, 0.5876, 0.6655], ["Be", 0.9011, 0.2513, 0.6622], ["O", 0.0833, 0.4761, 0.5413], ["Mg", 0.139, 0.1783, 0.6486], ["Mg", 0.8439, 0.6944, 0.8108], ["Be", 0.2274, 0.1401, 0.8002], ["O", 0.0178, 0.9816, 0.6034], ["Be", 0.6743, 0.174, 0.8503], ["N", 0.8132, 0.2695, 0.4909], ["O", 0.7253, 0.0239, 0.2681], ["Be", 0.0037, 0.3849, 0.7288], ["Mg", 0.2248, 0.3245, 0.3048], ["O", 0.5873, 0.9864, 0.4473], ["O", 0.3489, 0.3682, 0.684], ["O", 0.8935, 0.2245, 0.5955], ["O", 0.4008, 0.7169, 0.477], ["O", 0.7699, 0.5294, 0.4859], ["Be", 0.0947, 0.1019, 0.5555], ["O", 0.5727, 0.2572, 0.3148], ["O", 0.7419, 0.1204, 0.6747], ["Mg", 0.3815, 0.4546, 0.6017], ["Be", 0.0785, 0.7644, 0.4594], ["O", 0.4605, 0.1192, 0.4239], ["Mg", 0.7733, 0.457, 0.727], ["O", 0.9112, 0.6785, 0.2698], ["Mg", 0.3855, 0.2545, 0.3846], ["Mg", 0.5294, 0.6737, 0.8219], ["Be", 0.6624, 0.383, 0.354], ["O", 0.7931, 0.7813, 0.3313], ["Be", 0.5912, 0.6449, 0.5204], ["O", 0.1197, 0.9578, 0.8046], ["N", 0.3194, 0.5456, 0.8439], ["Be", 0.2776, 0.7541, 0.4451], ["O", 0.2185, 0.4531, 0.4627], ["O", 0.743, 0.4852, 0.802], ["O", 0.164, 0.2537, 0.7996], ["O", 0.1898, 0.7679, 0.2661], ["Be", 0.6143, 0.375, 0.5724], ["Be", 0.0125, 0.9434, 0.759], ["O", 0.9857, 0.7462, 0.5464], ["H", 0.9786, 0.4395, 0.2178], ["H", 0.269, 0.4214, 0.2114], ["H", 0.8574, 0.8883, 0.2023], ["H", 0.8262, 0.5952, 0.2594], ["H", 0.3048, 0.5206, 0.8842], ["H", 0.5423, 0.0839, 0.9247], ["H", 0.8278, 0.2604, 0.9121], ["H", 0.7645, 0.8074, 0.8864]]}, "structure_after_r2scan": {"lattice_angstrom": [[11.0, 0.0, 0.0], [-5.5, 9.526, 0.0], [0.0, 0.0, 24.498]], "sites_fractional": [["Mo", 0.2192, 0.7349, 0.0619], ["S", 0.8871, 0.4046, 0.9984], ["S", 0.8854, 0.4023, 0.1245], ["Mo", 0.3867, 0.0695, 0.0619], ["S", 0.0537, 0.7349, 0.9972], ["S", 0.0531, 0.7366, 0.1254], ["Mo", 0.2201, 0.2358, 0.0611], ["S", 0.887, 0.9026, 0.9965], ["S", 0.8882, 0.9038, 0.1218], ["Mo", 0.3862, 0.569, 0.0616], ["S", 0.0543, 0.2376, 0.9969], ["S", 0.0525, 0.2351, 0.1247], ["Mo", 0.5534, 0.9019, 0.0616], ["S", 0.2199, 0.5693, 0.9978], ["S", 0.2196, 0.569, 0.1257], ["Mo", 0.5532, 0.4027, 0.0616], ["S", 0.2219, 0.0701, 0.9971], ["S", 0.2194, 0.069, 0.1251], ["Mo", 0.719, 0.7352, 0.0604], ["S", 0.3868, 0.403, 0.9976], ["S", 0.3863, 0.4019, 0.1253], ["Mo", 0.8866, 0.0705, 0.0601], ["S", 0.5517, 0.7352, 0.9972], ["S", 0.5539, 0.7355, 0.1254], ["Mo", 0.7192, 0.2355, 0.0612], ["S", 0.3854, 0.9014, 0.9986], ["S", 0.3869, 0.9019, 0.1257], ["Mo", 0.8864, 0.5703, 0.0615], ["S", 0.5528, 0.2368, 0.9981], ["S", 0.5535, 0.236, 0.1257], ["Mo", 0.055, 0.9028, 0.0602], ["S", 0.7195, 0.5684, 0.9972], ["S", 0.7196, 0.5703, 0.1252], ["Mo", 0.0536, 0.4031, 0.0614], ["S", 0.7186, 0.0684, 0.9972], ["S", 0.7208, 0.0694, 0.1249], ["O", 0.2235, 0.9926, 0.5563], ["O", 0.6415, 0.1212, 0.5803], ["O", 0.8796, 0.07, 0.7868], ["Mg", 0.8951, 0.4672, 0.838], ["Mg", 0.8508, 0.425, 0.4421], ["Be", 0.1811, 0.8904, 0.2665], ["N", 0.5519, 0.7487, 0.3831], ["Be", 0.7652, 0.913, 0.8075], ["Be", 0.1637, 0.366, 0.3975], ["O", 0.0209, 0.6756, 0.8277], ["Be", 0.8332, 0.8325, 0.4587], ["Be", 0.3961, 0.1406, 0.2888], ["O", 0.1172, 0.8251, 0.6429], ["O", 0.0901, 0.0641, 0.7161], ["Be", 0.3634, 0.5486, 0.4736], ["O", 0.1095, 0.4629, 0.356], ["O", 0.5871, 0.3068, 0.7091], ["N", 0.3908, 0.867, 0.5678], ["Mg", 0.4259, 0.8336, 0.737], ["Mg", 0.0368, 0.0462, 0.4353], ["Mg", 0.1984, 0.6104, 0.8037], ["O", 0.7838, 0.3892, 0.5838], ["Be", 0.778, 0.2566, 0.5542], ["O", 0.4806, 0.9457, 0.3416], ["Mg", 0.3316, 0.9305, 0.6452], ["N", 0.5702, 0.449, 0.6088], ["O", 0.2904, 0.8273, 0.802], ["Be", 0.4145, 0.742, 0.5436], ["Be", 0.0151, 0.6252, 0.2532], ["Be", 0.585, 0.753, 0.6204], ["O", 0.3008, 0.3807, 0.3676], ["O", 0.8173, 0.1922, 0.3546], ["Be", 0.4995, 0.3407, 0.66], ["Be", 0.7195, 0.821, 0.379], ["O", 0.241, 0.1301, 0.4452], ["Mg", 0.794, 0.1075, 0.4314], ["Be", 0.8474, 0.6773, 0.4969], ["Mg", 0.9623, 0.5404, 0.5435], ["Be", 0.3385, 0.158, 0.5804], ["Mg", 0.2049, 0.5638, 0.2773], ["N", 0.284, 0.5178, 0.7412], ["O", 0.4909, 0.2423, 0.5323], ["O", 0.8775, 0.8075, 0.7427], ["Be", 0.7023, 0.5826, 0.633], ["N", 0.039, 0.2716, 0.7014], ["O", 0.6223, 0.152, 0.7931], ["O", 0.2422, 0.4936, 0.6368], ["O", 0.2467, 0.4284, 0.2399], ["O", 0.8076, 0.4564, 0.3644], ["Mg", 0.7074, 0.0623, 0.7504], ["O", 0.4908, 0.6619, 0.5672], ["O", 0.8152, 0.8591, 0.2415], ["Be", 0.1037, 0.055, 0.2986], ["Be", 0.0411, 0.1635, 0.7486], ["Be", 0.6054, 0.4699, 0.4565], ["O", 0.5531, 0.5623, 0.7605], ["Mg", 0.5774, 0.1415, 0.4904], ["O", 0.4943, 0.7175, 0.6751], ["O", 0.397, 0.1523, 0.6389], ["Be", 0.5547, 0.9594, 0.5762], ["Mg", 0.5445, 0.3855, 0.7849], ["O", 0.4097, 0.7118, 0.2881], ["Mg", 0.6179, 0.7938, 0.2868], ["Mg", 0.8281, 0.899, 0.5645], ["O", 0.9825, 0.0499, 0.5126], ["N", 0.9912, 0.4714, 0.2515], ["O", 0.6182, 0.8602, 0.7722], ["Be", 0.2906, 0.9067, 0.5335], ["O", 0.0563, 0.9021, 0.2878], ["Be", 0.521, 0.8135, 0.4377], ["Be", 0.2987, 0.0287, 0.447], ["Be", 0.1467, 0.5864, 0.394], ["N", 0.4852, 0.5077, 0.4778], ["Mg", 0.48, 0.5383, 0.3875], ["O", 0.7418, 0.7441, 0.5109], ["O", 0.2703, 0.1584, 0.3103], ["N", 0.8308, 0.2738, 0.8754], ["O", 0.6676, 0.9169, 0.5932], ["O", 0.5366, 0.0764, 0.8868], ["Be", 0.4264, 0.7697, 0.3518], ["O", 0.5652, 0.4112, 0.3947], ["Be", 0.4171, 0.4974, 0.7262], ["Mg", 0.299, 0.1624, 0.7077], ["Be", 0.1288, 0.4938, 0.6014], ["O", 0.2657, 0.7309, 0.6847], ["N", 0.0754, 0.5987, 0.4552], ["Be", 0.0798, 0.8651, 0.5841], ["Be", 0.949, 0.1681, 0.3488], ["Be", 0.5146, 0.1605, 0.749], ["Mg", 0.8651, 0.6639, 0.3718], ["O", 0.0298, 0.2083, 0.4044], ["O", 0.8845, 0.3813, 0.6891], ["Mg", 0.9273, 0.7975, 0.6651], ["O", 0.0127, 0.4228, 0.79], ["Be", 0.3268, 0.6259, 0.6803], ["N", 0.3834, 0.1761, 0.7857], ["Mg", 0.6637, 0.743, 0.7177], ["Mg", 0.9194, 0.386, 0.3254], ["Be", 0.1955, 0.4052, 0.6934], ["O", 0.2855, 0.7245, 0.3874], ["Be", 0.4893, 0.0001, 0.3994], ["Be", 0.8803, 0.4767, 0.638], ["Mg", 0.4082, 0.0233, 0.8259], ["Be", 0.1237, 0.4969, 0.4841], ["O", 0.4723, 0.0212, 0.7095], ["N", 0.2294, 0.2314, 0.5731], ["N", 0.0015, 0.1222, 0.2952], ["Be", 0.851, 0.0222, 0.2657], ["Mg", 0.3428, 0.2921, 0.4996], ["O", 0.3366, 0.0078, 0.2539], ["Be", 0.1327, 0.6969, 0.6537], ["O", 0.2423, 0.8717, 0.471], ["N", 0.7397, 0.7872, 0.8491], ["Mg", 0.9746, 0.246, 0.8324], ["Be", 0.8898, 0.8012, 0.2823], ["Mg", 0.998, 0.2389, 0.5257], ["O", 0.0441, 0.564, 0.6199], ["Mg", 0.5988, 0.1725, 0.6551], ["O", 0.8156, 0.9346, 0.421], ["Be", 0.7498, 0.0753, 0.6148], ["N", 0.9411, 0.7809, 0.4409], ["Mg", 0.3822, 0.8662, 0.2702], ["Mg", 0.6469, 0.1082, 0.3102], ["Be", 0.1427, 0.8196, 0.8125], ["Be", 0.253, 0.4197, 0.7987], ["O", 0.7245, 0.7365, 0.6378], ["O", 0.8301, 0.5814, 0.6623], ["Be", 0.8979, 0.2416, 0.665], ["O", 0.0875, 0.4471, 0.5428], ["Mg", 0.0666, 0.1504, 0.6393], ["Mg", 0.8454, 0.6948, 0.813], ["Be", 0.2242, 0.1287, 0.8046], ["O", 0.0012, 0.9548, 0.6044], ["Be", 0.6732, 0.1759, 0.8535], ["N", 0.8093, 0.2516, 0.4896], ["O", 0.7, 0.9957, 0.2667], ["Be", 0.994, 0.3784, 0.7305], ["Mg", 0.2076, 0.2991, 0.2986], ["O", 0.5739, 0.973, 0.4457], ["O", 0.3751, 0.3648, 0.6881], ["O", 0.9081, 0.193, 0.6005], ["O", 0.3874, 0.7078, 0.4801], ["O", 0.7505, 0.5107, 0.4835], ["Be", 0.109, 0.0709, 0.5524], ["O", 0.5542, 0.2374, 0.3132], ["O", 0.7436, 0.1127, 0.6759], ["Mg", 0.3746, 0.4366, 0.6047], ["Be", 0.0606, 0.7544, 0.4714], ["O", 0.4463, 0.1036, 0.4216], ["Mg", 0.7782, 0.4568, 0.7262], ["O", 0.889, 0.6543, 0.2664], ["Mg", 0.3672, 0.2382, 0.3817], ["Mg", 0.5294, 0.6704, 0.8245], ["Be", 0.6431, 0.3635, 0.3538], ["O", 0.7753, 0.7591, 0.3332], ["Be", 0.5788, 0.6304, 0.5228], ["O", 0.1195, 0.9546, 0.8064], ["N", 0.3183, 0.5366, 0.8474], ["Be", 0.2612, 0.7409, 0.4496], ["O", 0.2119, 0.4416, 0.4567], ["O", 0.7469, 0.4854, 0.8015], ["O", 0.1585, 0.2434, 0.802], ["O", 0.1685, 0.7427, 0.2632], ["Be", 0.6176, 0.3707, 0.5664], ["Be", 0.0198, 0.9379, 0.7573], ["O", 0.9913, 0.7316, 0.5384], ["H", 0.9443, 0.4016, 0.2209], ["H", 0.1707, 0.3798, 0.2144], ["H", 0.8376, 0.8638, 0.2032], ["H", 0.8014, 0.5692, 0.2601], ["H", 0.3051, 0.5107, 0.8878], ["H", 0.5366, 0.0509, 0.924], ["H", 0.8285, 0.2631, 0.9166], ["H", 0.7713, 0.8118, 0.8885]]}, "definitions": "The barrier for holes is the channel's valence edge less the insulator's, and that for electrons is the insulator's conduction edge less the channel's. By our own rule, the glass's valence edge passes over one filled level for every 20 anions, which in oxides usually puts it 0.2 to 0.7 eV under the highest, and with nitrogen can put it further. Its conduction edge passes over up to as many empty levels that are spread over fewer than ten atoms.", "run_times": ["r²SCAN and HSE06 on the channel in our DFT code, 2 runs (3 to 12 atoms): 8 to 30 s each on 16 vCPUs (AMD EPYC, Intel Xeon).", "melt, quench and vibrations of the glass with PET-MAD, 6 runs (147 atoms): 3,149 to 3,360 s each on 4 vCPUs (AMD EPYC).", "r²SCAN relaxation of the glass in our DFT code, 6 runs (147 atoms): 102 to 812 s each on 16 vCPUs (AMD EPYC, Intel Xeon).", "levels of the glass in our DFT code, once with HSE06 and twice with dielectric-dependent PBE0, 6 runs (147 atoms): 258 to 689 s each on 16 vCPUs (AMD EPYC, Intel Xeon).", "melt and quench of the film with PET-MAD, 16 runs (174 atoms): 2,611 to 4,003 s each on 4 vCPUs (AMD EPYC).", "relaxation of the sheet on the film with PET-MAD and D3, 16 runs (210 atoms): 623 to 987 s each on 4 vCPUs (AMD EPYC).", "r²SCAN+rVV10 relaxation of the stack in our DFT code, 16 runs (210 atoms): 82 to 425 s each on 16 vCPUs (AMD EPYC, Intel Xeon)."]}